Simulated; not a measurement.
{"formula": "LaCu5Ag", "space_group": "Pnma", "property": "orbital make-up of the electronic states", "method": {"name": "r²SCAN, with Löwdin's projections of the states", "program": "our DFT code", "known_error": "In our tests on 61 crystals, our DFT code and VASP agreed within 0.05 eV on a centre and 1 point on a share nine times in ten, but another choice of orbitals often changes a share by 10 to 60% of itself, and typically moves a centre by 0.1 eV, or by 0.3 for an early metal's d and 0.7 for a metal's p."}, "notes": ["Our DFT code projects the states on free atoms' orbitals, made orthogonal by Löwdin's method, and our own script averages over energy, so counts and shares are approximate.", "A shell's centre is the mean energy of the middle 80% of its filled states, over all its element's atoms, and its marks are the means around their 10% and 90% points. Its count includes its share of the bonds, so a formally empty shell has one too.", "Energies are from the Fermi level, and states are counted down to −12 eV, or −17 for La 5d. A shell may have gaps between its marks, so its centre is a mean and needn't be a level. Weight in a distant band can pull a mark far out, and the centre too.", "Densities of states are of both spins, and are converged to about 5%, except beside narrow peaks and in dips. Those at the Fermi level are averaged over about 0.1 eV, so beside a steep edge they take in its tail.", "The d shell of La is wide enough to take in part of the neighbours' states, so its weight in the filled states and at the Fermi level can be too high.", "The f shell of La is empty in the free atom, so its count is mixed in from other states, and its weight in the filled states and at the Fermi level depends much on the projection."], "caution": "Some of these results are doubtful; see the notes after them.", "structure": {"cell": {"a": 8.328, "b": 5.051, "c": 10.42}, "sites": [["La", "4c", 0.2409, 0.25, 0.064], ["Cu", "4c", 0.0844, 0.25, 0.5149], ["Cu", "4c", 0.1843, 0.25, 0.7445], ["Cu", "4c", 0.4474, 0.25, 0.6111], ["Cu", "8d", 0.0666, -0.0004, 0.3133], ["Ag", "4c", 0.3585, 0.25, 0.3633]], "relaxed_in": "r²SCAN", "starting_structure": "a calculated one from the Alexandria database"}, "values": {"filled_shells": {"La 5d": {"electrons_per_atom": 2.6, "centre_eV": -2.67, "lower_mark_eV": -5.6, "upper_mark_eV": -0.3}, "La 4f": {"electrons_per_atom": 0.2, "centre_eV": -2.25, "lower_mark_eV": -4.7, "upper_mark_eV": -0.2}, "Cu 3d": {"electrons_per_atom": 9.8, "centre_eV": -2.99, "lower_mark_eV": -4.2, "upper_mark_eV": -2.0}, "Ag 4d": {"electrons_per_atom": 9.8, "centre_eV": -5.03, "lower_mark_eV": -5.6, "upper_mark_eV": -3.3}}, "states_at_the_fermi_level_per_eV_per_atom": 0.44, "mean_states_per_eV_per_atom_in_ranges_from_the_fermi_level": {"−1.5 to 0 eV": 0.41, "−0.3 to 0 eV": 0.42, "0 to 0.3 eV": 0.39, "0 to 1.5 eV": 0.39}, "shares_at_the_fermi_level_percent": {"La 5d": 30, "Cu 3d": 17, "La 4f": 4, "Ag 4d": 1, "the rest": 48}, "states_at_the_fermi_level_per_eV_per_atom_of_its_element": {"La 5d": 0.91, "La 4f": 0.12, "Cu 3d": 0.11, "Ag 4d": 0.037}}, "ground_state": {"method": "r²SCAN", "program": "our DFT code", "energy_above_hull_meV_per_atom": 0, "magnetic_order": "none"}, "notes_on_the_results": {"notes": ["Within 1.5 eV of the Fermi level the density of states, per eV and atom and averaged over about 0.1 eV, is highest (0.57) at −1.35 eV. Within 1.5 eV of the Fermi level it is lowest (0.29) at +1.40 eV.", "The rest of the states lies in shells that aren't named, such as most elements' outer s, or in no orbital, as between the atoms. At the Fermi level it is so large that the named shells are a poor description. Most metals' empty p shells aren't projected on, so their neighbours' counts and shares take in part of that weight."]}, "run_times": {"this_property": ["Our DFT code, r²SCAN single point with density of states (28 atoms, 140 k-points, 728-point k-mesh for the density of states): 2.1 min on 16 vCPUs (AMD EPYC)."]}}